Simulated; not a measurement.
{"property": "migration barrier of a dopant or an impurity", "host": "WSe2", "host_structure": "bulk 2H", "guest": "Ca", "defect": "interstitial Ca", "charge": 2, "unpaired_electrons": 0, "choice_of_charge": "Only this charge was tried. It needn't be the stable one at a given Fermi level.", "definition": "The highest point of the lowest path that was found on which the guest can travel without end in at least one direction, counted from the defect's lowest form (a form is a relaxed local minimum), at a fixed charge and spin. As for diffusion in equilibrium, the path needn't pass through that form, though a guest that starts there has to get out of it first. The guest may take a host atom's site while that atom stays beside it (within 3.3 Å for the lowest form, unless the path has a lower one, and about 4.7 Å on the way, or 0.3 Å more in the larger cell). It leaves out the energy to form the defect, and any trapping at others.", "method": "Plane-wave PAW DFT in our DFT code, on the host's measured lattice (Schutte et al., 1987, doi:10.1016/0022-4596(87)90057-0), with the supercell fixed and all atoms free, but for one far atom in each layer, whose two coordinates along the layer were fixed to keep the layers in register. Forms were relaxed from many starts and joined by climbing-image elastic bands, in r²SCAN at 420 eV, in 72 sites with one mean-value k-point. The search then went on from its low forms and hops in 192 sites with one mean-value k-point. In all it took 50 relaxations and 16 bands in r²SCAN. r²SCAN's barrier is from single points on the deciding structures, at 520 eV with 2×2×2 k-points. HSE06's adds to each of those the change from r²SCAN to HSE06 in the 72-site cell, where both relaxed the forms and the bands. HSE06 had no search of its own. The barrier has no spin polarisation. Single points at 420 eV, with the searches' k-points, then tested the lowest form and the highest saddle against r²SCAN's triplet and, if that lay under 2.5 eV above, against a start with opposite spins. Warnings about magnetism can come from those. A charged cell has a uniform background, and no correction, which would nearly cancel in a barrier. There is no zero-point, thermal, spin–orbit or added dispersion term.", "known_errors": "Against measured barriers of interstitials, r²SCAN missed 13 in covalent semiconductors, mostly silicon, by 0.11 eV on average (at worst 0.75 too low); 5 of H, Li and He in TiO₂, SnO₂ and In₂O₃ by 0.42 eV on average (at worst 1.15 too low); and 10 loosely measured ones, most in nitrides, by 0.43 eV on average (at worst 1.15 too low). HSE06 did about as well. None was of a halogen or in HfO₂, ZrO₂ or Al₂O₃, and a measured barrier can include trapping or be along a harder direction. The search can miss a lower form or path. A second one, with other random starts and twice the effort, moved 3 of 97 barriers by over 0.1 eV. VASP, on the same structures, came within 0.02 eV of 18 r²SCAN barriers of closed-shell defects in hosts with a gap, on average, and 0.11 at worst.", "doubts": ["Some of these results are doubtful; see the notes after them."], "migration_barrier_eV": {"r2SCAN": 1.5, "HSE06": 1.46}, "r2SCAN_barrier_is_for_travel": "within the (0 0 1) plane", "directions": {"about": "These are r²SCAN's as relaxed, and those by extent count from form A. Directions and planes are in the conventional cell, and stand for their equivalents, which together may span more dimensions than one path does. All but the lowest had a lighter search, and so are upper bounds.", "r2SCAN_barriers_by_extent_of_travel_eV": {"within the (0 0 1) plane": 1.5}}, "path": {"about": "Structures and energies here are r²SCAN's as relaxed, before the final single points, and energies count from form A. A letter stands for all of a form's copies by symmetry, and a hop may be taken either way. Up to five of the lowest forms are listed, with those on the path. Other atoms than those named may lie well off their sites.", "forms": {"A": {"r2SCAN_energy_eV": 0.0, "is": "Ca between the sites. Nearest to the guest are 6 Se at 2.66 to 2.67 Å."}, "B": {"r2SCAN_energy_eV": 7.95, "is": "Ca 0.7 Å from a site of W, with a displaced W atom 2.4 Å from it. Nearest to the guest are 1 W at 2.36 Å, 2 Se at 2.51 to 2.52 Å and 2 W at 2.91 to 2.92 Å."}}, "hops": [{"hop": 1, "between": ["A", "A"], "largest_moves": "Ca by 3.3 Å", "r2SCAN_energies_along_it_eV": [0.0, 0.22, 0.85, 1.5, 1.15, 0.44, 0.08, 0.0], "is_the_highest": true}], "a_sequence_of_hops_that_repeats": [1], "at_the_highest_saddle": "Nearest to the guest are 2 Se at 2.46 Å and 4 Se at 2.95 Å."}, "r2SCAN_as_relaxed_by_sites_in_the_supercell_eV": {"72": 1.76, "192": 1.5, "72, for the larger cell's form and saddle": 1.76}, "structures": {"about": "The cells are the host's measured ones. The atoms are those within 4.5 Å of the guest, in Å from it, as r²SCAN relaxed them. The saddle needn't lie beside the lowest form.", "space_group": "P6_3/mmc (194)", "conventional_cell_ang": [[3.282, 0.0, 0.0], [-1.641, 2.842, 0.0], [0.0, 0.0, 12.96]], "supercell_ang": [[13.128, 0.0, 0.0], [-6.564, 11.369, 0.0], [0.0, 0.0, 25.92]], "lowest_form": ["Ca 0.00 0.00 0.00", "Se 0.00 -2.00 -1.76", "Se 0.00 2.00 1.76", "Se -1.73 1.01 -1.76", "Se -1.73 -1.00 1.76", "Se 1.74 -1.00 1.76", "Se 1.74 1.01 -1.76", "W -1.66 0.96 3.36", "W -1.66 -0.95 -3.36", "W 0.00 -1.91 3.36", "W 1.66 0.96 3.36", "W 1.66 -0.95 -3.36", "W 0.00 1.92 -3.36", "Se -3.28 -1.89 -1.67", "Se -3.28 1.90 1.67", "Se 0.00 -3.79 1.67", "Se 3.29 -1.89 -1.67", "Se 3.29 1.90 1.67", "Se 0.00 3.80 -1.67"], "highest_saddle": ["Ca 0.00 0.00 0.00", "Se 1.14 0.66 2.08", "Se -1.14 -0.66 -2.08", "Se 0.71 2.29 -1.71", "Se -0.71 -2.29 1.71", "Se 2.34 -0.53 -1.71", "Se -2.34 0.53 1.71", "W 0.71 0.41 -3.43", "W -0.71 -0.41 3.43", "Se -0.69 3.34 1.73", "Se -2.55 2.27 -1.73", "Se 2.55 -2.27 1.73", "Se 0.69 -3.34 -1.73", "W 0.93 2.56 3.53", "W -0.93 -2.56 -3.53", "W 2.68 -0.47 3.53", "W -2.68 0.47 -3.53"]}, "notes_on_the_results": {"doubts": ["r²SCAN's barrier changed by -0.26 eV from the smaller supercell to the larger, so it may not be converged in the cell's size. The larger has twice as many layers but is only 15% wider, so the guest is hardly more dilute along them."]}, "warnings_in_any_run_including_those_set_aside": {"cutoff_below_recommended": "The cutoff of 420 eV is below the recommended 500 eV.", "barrier_in_doubt": "The path is highest at an end point, so it has no barrier, to the accuracy of force_tolerance.", "neb_end_point": "The last end point has a residual force of 0.0567 eV/Å, so the barrier from this end point is underestimated.", "neb_electronic_states": "The barrier may be based on energies from two different electronic states.", "lost_moment": "An atom or the cell lost its initial magnetic moment.", "no_starting_moments": "The calculation may have missed a lower-energy magnetic state."}, "run_times": ["a first look at one charge, with several r²SCAN relaxations side by side, in our DFT code (73 atoms): 515 s on 16 vCPUs (AMD EPYC).", "a stretch of the search, which is many r²SCAN relaxations and elastic bands, in our DFT code (73 atoms): 4,422 s on 16 vCPUs (AMD EPYC).", "r²SCAN single point, in our DFT code, 2 runs (73 atoms): 29 to 34 s each on 16 vCPUs (AMD EPYC).", "a stretch of the search, which is many r²SCAN relaxations and elastic bands, in our DFT code (193 atoms): 7,008 s on 32 vCPUs (AMD EPYC).", "r²SCAN single point, at the higher cutoff and on the finer mesh, in our DFT code, 2 runs (193 atoms): 394 to 662 s each on 16 vCPUs (AMD EPYC).", "relaxations in r²SCAN and then in HSE06, in our DFT code (73 atoms): 127 s on 16 vCPUs (AMD EPYC).", "elastic bands in r²SCAN and then in HSE06, with their ends' relaxations, in our DFT code (73 atoms): 1,037 s on 16 vCPUs (AMD EPYC).", "HSE06 single point, in our DFT code (73 atoms): 72 s on 16 vCPUs (AMD EPYC).", "r²SCAN single points that test a closed shell against spin-polarised states, in our DFT code (193 atoms): 701 s on 32 vCPUs (AMD EPYC).", "r²SCAN and HSE06 single points that test a closed shell against spin-polarised states, in our DFT code, 2 runs (73 atoms): 692 to 769 s each on 16 vCPUs (AMD EPYC)."]}